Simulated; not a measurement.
{"formula": "Eu4OI6", "space_group": "P6_3mc", "property": "band gap", "method": {"name": "HSE06, without phonons or spin–orbit coupling, but for the values that name the coupling", "program": "our DFT code", "known_error": "In our tests on three rock-salt chalcogenides of divalent europium, HSE06's gap was 1 to 1.5 eV narrower than the measured one, and we have no test on its other compounds."}, "notes": ["With divalent europium this gap depends on the code: VASP's is usually about 0.3 eV narrower than our DFT code's.", "HSE06's band edges were sought on its k-mesh, at points where the ground state's bands lie at or near their edges, and where its own levels pointed to a narrower gap. So a place that symmetry doesn't fix is usually taken from those bands, and is only rough.", "That is with the moments along c, and is only an estimate, since a magnet's band edges may be other states in the two methods.", "Coordinates of k are in the reciprocal axes of the conventional cell.", "The remaining notes are on the crystal's structure and ground state.", "r²SCAN can make the volume of a compound of divalent Eu 5% too small.", "r²SCAN puts europium's filled 4f states too high, so the real gap may be much wider than r²SCAN's.", "r²SCAN+rVV10 can choose the wrong magnetic order, or give one to a crystal that really has none."], "caution": "The crystal's structure or ground state is in some doubt; see the notes after the results.", "structure": {"cell": {"a": 10.336, "c": 7.951}, "sites": [["Eu", "2b", "1/3", "2/3", 0], ["Eu", "6c", 0.2062, 0.7938, 0.3893], ["O", "2b", "1/3", "2/3", 0.2961], ["I", "6c", 0.1343, 0.8657, 0.0115], ["I", "6c", 0.465, 0.535, 0.6956]], "relaxed_in": "r²SCAN+rVV10", "starting_structure": "a measured one from the Crystallography Open Database"}, "values": {"band_gap_eV": 3.21, "gap_type": "direct", "valence_top_at": "near k = (0.5, 0, 0.17)", "conduction_bottom_at": "near k = (0.5, 0, 0.17)", "least_direct_gap_eV": 3.21, "band_gap_with_spin_orbit_eV": 2.95}, "ground_state": {"method": "r²SCAN+rVV10", "program": "our DFT code", "energy_above_hull_meV_per_atom": 0, "band_gap_eV": 1.24, "band_gap_with_spin_orbit_eV": 0.99, "magnetic_order": "ferromagnetic"}, "notes_on_the_results": {"notes": ["Both edges belong to the majority spin.", "The valence bands are as high at M, to within 0.01 eV.", "The gap with spin–orbit coupling is HSE06's, less the 0.26 eV that the coupling takes from the gap in r²SCAN+rVV10 on this structure.", "The remaining notes are on the crystal's structure and ground state.", "The ground state's band edges weren't searched for again with spin–orbit coupling, so its gap with that may be too wide."]}, "run_times": {"this_property": ["Our DFT code, HSE06 single point with band energies (22 atoms, 12 k-points, bands at 5 k-points, spin-polarised): 1.9 min on 32 vCPUs (AMD EPYC)."]}}